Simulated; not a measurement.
{"film": "organosilicate glass (SiCOH) with one methyl group to three Si", "guest": "Sr", "charge": "+2", "method": "Plane-wave PAW DFT in our DFT code, at Γ, in fixed periodic cells with one added atom of the guest. Many starts were proposed by a learned potential, and r²SCAN found every structure here, with a cutoff of 330 eV, coarse grids and a held total spin. Energies are single points at those structures, with a free spin and the program's search for lower electronic states, in r²SCAN, r²SCAN+rVV10 and PBEsol at 570 eV, and in HSE06 and DD-PBE0 at 510 eV. (The cutoffs are smooth, and the program's warnings quote their upper ends, 10% higher.) Another method may prefer another site, spin or path than r²SCAN's. DD-PBE0 is PBE0 with 1/ε∞ of exact exchange, here 0.48. A full shell with a wide gap was tested for a magnetic state only in r²SCAN. There is no spin–orbit coupling, and no thermal or zero-point term. A cell's highest filled and lowest empty Kohn–Sham levels are given where they lie at the guest, shifted for its images, which can put them outside the gap.", "cells": "The film is modelled by 5 periodic cells, with no surface, which were chosen from 12 for a low energy and a wide gap. Each was built from chosen groups, with no dangling bond, by Wooten, Winer and Weaire's bond switching on our own rough springs, at a chosen 1.72 g/cm³, so its chemistry is assumed, and a deposited film has more defects. The learned potential PET-MAD-S 1.6 then relaxed each, with or without a brief anneal, and kept whichever of 60 or more local disturbances lowered it, and r²SCAN+rVV10 relaxed it to zero stress. This record uses 3 of them.", "check_against_measurements": "This film and charge haven't been checked. In the method's main check, which it missed, singly charged ions' barriers in SiO₂ and As₂Se₃ were about a quarter too low. Six looser comparisons were from 56% too low to 31% too high, and four disputed or doubtful measurements were missed by factors of 2 to 9.", "known_errors": "Cells' barriers scatter by a median 21% of their mean. A missed chain leaves a barrier too high, and a missed site too low. Searched twice as hard from another seed, 11 barriers under 2.8 eV moved by a mean of 7% (37% at worst). Higher ones are usually too high: 11 moved by a mean of 12% (39% at worst), mostly downwards. The RPA, at r²SCAN's structures, differed from 113 full shells' barriers by a mean of 4%, and VASP's r²SCAN from 14 barriers by 1%. In cells four times as large, 9 barriers at charge +1 moved by a mean of 1.4%, and 3 other saddles weren't found again. Real films have rarer and deeper traps, and other defects, than a few small cells do.", "film_alone": {"atoms_in_a_cell": {"Si": 30, "C": 10, "O": 55, "H": 30}, "density_g_per_cm3": 1.79, "r²SCAN_permittivity_at_Γ_as_a_median_of_three_cells": {"static": 3.27, "optical": 2.07}, "gap_at_Γ_eV": {"r²SCAN": 6.36, "r²SCAN+rVV10": 6.22, "PBEsol": 5.68, "HSE06": 7.25, "DD-PBE0": 10.12}}, "definitions": "A cell's barrier is the highest top on the lowest chain of hops found that takes the guest from its lowest site to a site at least 10 Å away, and counts from the lowest site. The search, in r²SCAN, pulled the guest from the low sites in many directions, ran elastic bands between some of them, converged the saddles that mattered, and relaxed to both sides of each. The other methods were run only at the first site and r²SCAN's one or two highest tops, so they can miss their own highest. It's that atom's own barrier, with no field and no other defect. The charge is the whole cell's, and the barrier has no correction for its images. The film's strain energy is that of its atoms as they stand, with the guest taken away, over the untouched film. Its lasting change compares the last site with the first, each emptied and relaxed. Two of the film's atoms count as bonded up to 0.33 Å over their covalent radii's sum, unless both are Si, Ge, B or P and they share two or more N, O or C neighbours. A bond is listed as broken or made only if their distance also changes by over 0.5 Å, and a metal's contacts with metals, Si or Ge aren't listed.", "this_charge's_mean_energy_over_the_stablest_at_mid-gap_eV": {"r²SCAN": 0.0, "HSE06": 0.0}, "mean_barrier_eV": {"r²SCAN": 1.23, "r²SCAN+rVV10": 1.25, "PBEsol": 1.12, "HSE06": 1.17, "DD-PBE0": 1.21}, "methods_spread_percent_of_r²SCAN's": 11, "methods_agree_on_the_cells'_order": true, "rates": {"about": "log₁₀ of the rate a second of such a move, from each method's mean barrier, with an assumed prefactor of 10¹³ a second, no field, and the film and the charge unchanged. An error of 0.2 eV is 1.5 powers of ten at 400 °C.", "100 °C": {"r²SCAN": -3.6, "r²SCAN+rVV10": -3.9, "PBEsol": -2.1, "HSE06": -2.8, "DD-PBE0": -3.3, "r²SCAN's_slowest_and_fastest_cells": [-5.8, 0.2]}, "400 °C": {"r²SCAN": 3.8, "r²SCAN+rVV10": 3.6, "PBEsol": 4.6, "HSE06": 4.2, "DD-PBE0": 3.9, "r²SCAN's_slowest_and_fastest_cells": [2.6, 5.9]}}, "by_cell": {"cell 1": {"search": "173 pulls and 7 bands met 41 sites and 8 converged saddles, in 4,806 force calls, of which the last 3,837 gained little or nothing.", "barrier_eV": {"r²SCAN": 0.95, "r²SCAN+rVV10": 0.98, "PBEsol": 0.85, "HSE06": 0.87, "DD-PBE0": 0.88}, "r²SCAN": {"lowest_site": {"film's_bonds_changed": "none", "neighbours_Å": "O 2.57, O 2.62, O 2.66, O 2.66, O 2.70, O 2.76, O 2.78, O 2.94, O 3.16", "guest's_Bader_charge_e": 1.71, "cell's_moment_μB": 0, "film's_strain_energy_eV": 1.51, "atoms_within_3.6_Å_of_the_guest_xyz": "O -2.16 1.33 -0.44; O 0.85 -1.27 2.13; O 0.73 -0.70 -2.46; O -1.71 -0.69 -1.92; O 2.57 0.07 0.81; O 0.26 2.37 1.39; O 0.66 2.46 -1.11; O 1.88 -2.26 0.05; Si 2.29 -1.44 1.38; O -1.96 1.33 2.09; Si -2.29 0.87 -2.00; Si 1.21 3.12 0.30; Si -0.68 -1.42 -3.00; Si -0.62 2.00 2.73; O -1.25 1.81 -2.80"}, "highest_top": {"distance_from_the_lowest_site_Å": 9.5, "film's_bonds_changed_since_then": "none", "neighbours_Å": "O 2.43, O 2.49, O 2.51, O 2.64, H 2.70, O 2.71, O 2.77", "guest's_Bader_charge_e": 1.69, "cell's_moment_μB": 0, "film's_strain_energy_eV": 1.74, "atoms_within_3.6_Å_of_the_guest_xyz": "O 0.80 -0.25 2.28; O -1.76 1.59 -0.77; O -0.95 -0.20 -2.32; O 0.18 -2.28 -1.31; H 0.34 2.60 0.63; O 1.70 -1.99 0.67; O -1.94 1.02 1.68; H 2.04 1.99 0.59; C 1.23 2.35 1.23; Si 1.12 -1.89 2.22; Si -1.64 1.31 -2.40; Si 1.00 1.33 2.77; Si -0.88 -1.85 -2.51; Si 1.71 -2.64 -0.82; Si -2.56 2.07 0.58; H -1.18 -2.65 1.67; O 2.64 -1.66 -1.72"}, "hops": [{"top_eV": 0.56, "neighbours_at_the_top_Å": "O 2.50, O 2.51, O 2.55, O 2.89, O 3.12", "next_site_eV": 0.43, "neighbours_there_Å": "O 2.54, O 2.58, O 2.65, O 2.70, H 2.84", "guest_moves_Å": 3.3, "film's_largest_move_Å": 0.9, "lesser_sites_passed": 1}, {"top_eV": 0.6, "neighbours_at_the_top_Å": "O 2.49, O 2.63, O 2.67", "next_site_eV": 0.26, "neighbours_there_Å": "O 2.53, O 2.55, O 2.57, O 2.75, O 2.92", "guest_moves_Å": 2.6, "film's_largest_move_Å": 0.5}, {"top_eV": 0.59, "neighbours_at_the_top_Å": "O 2.45, H 2.51, O 2.53, H 2.63, O 2.72, O 3.13", "next_site_eV": 0.45, "neighbours_there_Å": "O 2.52, O 2.59, H 2.66, O 2.78, O 2.80, O 2.83, O 2.89", "guest_moves_Å": 3.1, "film's_largest_move_Å": 1.8, "lesser_sites_passed": 1}, {"top_eV": 0.58, "neighbours_at_the_top_Å": "O 2.57, O 2.70, O 2.73, H 2.75, O 2.82, O 2.88, O 3.12, O 3.21", "next_site_eV": 0.41, "neighbours_there_Å": "O 2.56, O 2.62, O 2.64, O 2.68, H 2.81, O 2.90", "guest_moves_Å": 2.3, "film's_largest_move_Å": 1.7, "lesser_sites_passed": 2}, {"top_eV": 0.95, "neighbours_at_the_top_Å": "O 2.43, O 2.49, O 2.51, O 2.64, H 2.70, O 2.71, O 2.77", "next_site_eV": 0.25, "neighbours_there_Å": "O 2.51, O 2.51, O 2.52, O 2.58, H 2.59, O 2.69, O 2.98, O 3.02", "guest_moves_Å": 3.8, "film's_largest_move_Å": 1.4}], "film's_bonds_changed_at_the_end": "none", "lasting_change_in_the_film_eV": 0.0}}, "cell 2": {"search": "174 pulls and 4 bands met 35 sites and 14 converged saddles, in 5,576 force calls, of which the last 3,758 gained little or nothing.", "barrier_eV": {"r²SCAN": 1.39, "r²SCAN+rVV10": 1.43, "PBEsol": 1.38, "HSE06": 1.38, "DD-PBE0": 1.42}, "r²SCAN": {"lowest_site": {"film's_bonds_changed": "none", "neighbours_Å": "O 2.55, O 2.61, O 2.66, O 2.69, O 2.72, O 2.75, O 2.78, O 2.87", "guest's_Bader_charge_e": 1.72, "cell's_moment_μB": 0, "film's_strain_energy_eV": 1.32, "atoms_within_3.6_Å_of_the_guest_xyz": "O 1.15 1.30 1.87; O -1.27 0.62 2.19; O 1.64 1.49 -1.47; O 0.96 -2.20 1.22; O -1.73 0.59 -2.02; O -1.54 -1.80 1.40; O 0.50 -0.49 -2.69; O -0.60 2.63 -0.96; Si 1.92 0.34 -2.64; Si -2.34 -0.64 2.23; Si -0.03 1.29 3.04; Si -0.48 -3.04 1.20; H -0.63 -2.99 -1.28; Si 0.92 2.98 -1.49; Si -0.99 -0.15 -3.31; Si -1.94 2.23 -1.83"}, "highest_top": {"distance_from_the_lowest_site_Å": 6.5, "film's_bonds_changed_since_then": "none", "neighbours_Å": "O 2.43, O 2.48, O 2.51, O 2.54, O 2.59, O 2.61, O 2.65", "guest's_Bader_charge_e": 1.67, "cell's_moment_μB": 0, "film's_strain_energy_eV": 1.8, "atoms_within_3.6_Å_of_the_guest_xyz": "O 0.04 -2.36 -0.58; O -1.58 -0.76 -1.75; O 2.08 0.83 1.12; O 1.29 -1.56 1.54; O 0.36 2.55 0.19; O -1.88 1.51 1.00; O -1.28 1.77 -1.50; Si -1.27 2.62 -0.09; Si -0.82 -2.23 -2.01; Si 2.13 -0.36 2.29; Si 1.68 2.45 1.15; Si 0.89 -2.97 0.73; Si -2.00 0.67 -2.47"}, "hops": [{"top_eV": 1.14, "neighbours_at_the_top_Å": "O 2.45, O 2.51, O 2.60, H 2.70, O 2.98, O 3.17, O 3.17", "next_site_eV": 0.83, "neighbours_there_Å": "O 2.53, O 2.54, O 2.74, O 2.75, O 2.83, O 2.86", "guest_moves_Å": 4.3, "film's_largest_move_Å": 0.4, "lesser_sites_passed": 1}, {"top_eV": 1.39, "neighbours_at_the_top_Å": "O 2.49, O 2.54, O 2.58, O 2.80", "next_site_eV": 0.94, "neighbours_there_Å": "O 2.48, O 2.50, O 2.68, O 2.69, O 2.69, O 2.76, O 3.14", "guest_moves_Å": 3.2, "film's_largest_move_Å": 0.7}, {"top_eV": 1.39, "neighbours_at_the_top_Å": "O 2.43, O 2.48, O 2.51, O 2.54, O 2.59, O 2.61, O 2.65", "next_site_eV": 0.0, "neighbours_there_Å": "O 2.53, O 2.58, O 2.62, O 2.62, O 2.64, O 2.69, O 2.79", "guest_moves_Å": 3.6, "film's_largest_move_Å": 1.4}, {"top_eV": 0.43, "neighbours_at_the_top_Å": "O 2.46, O 2.49, O 2.57, O 2.66, O 2.74, O 2.74, O 3.11", "next_site_eV": 0.23, "neighbours_there_Å": "O 2.46, O 2.54, O 2.61, O 2.67, O 2.71, O 2.77", "guest_moves_Å": 2.7, "film's_largest_move_Å": 1.2}, {"top_eV": 0.52, "neighbours_at_the_top_Å": "O 2.51, O 2.55, O 2.60, O 2.73, O 3.18", "next_site_eV": 0.48, "neighbours_there_Å": "O 2.53, O 2.62, O 2.66, O 2.70, O 2.96, O 3.10", "guest_moves_Å": 2.2, "film's_largest_move_Å": 0.5}], "film's_bonds_changed_at_the_end": "none", "lasting_change_in_the_film_eV": 0.0}}, "cell 3": {"search": "104 pulls and 4 bands met 49 sites and 20 converged saddles, in 4,830 force calls, of which the last 3,758 gained little or nothing.", "barrier_eV": {"r²SCAN": 1.34, "r²SCAN+rVV10": 1.36, "PBEsol": 1.12, "HSE06": 1.27, "DD-PBE0": 1.33}, "r²SCAN": {"lowest_site": {"film's_bonds_changed": "none", "neighbours_Å": "O 2.52, O 2.58, O 2.59, O 2.59, O 2.62, H 2.79, O 3.05", "guest's_Bader_charge_e": 1.71, "cell's_moment_μB": 0, "film's_strain_energy_eV": 1.17, "atoms_within_3.6_Å_of_the_guest_xyz": "O -0.93 2.24 0.70; O 1.24 2.19 -0.57; O 0.81 -1.54 1.92; O -0.42 -1.24 -2.24; O 0.05 -2.61 -0.20; H -2.72 -0.38 0.45; H 2.35 -0.53 -1.57; H -2.71 0.69 -1.01; O -0.38 0.44 3.00; H 3.06 -0.13 0.03; C -3.04 0.59 0.04; C 3.04 0.12 -1.04; O -0.04 1.21 -2.99; Si 0.25 3.27 0.22; Si 0.90 -3.03 1.16; Si -0.10 -2.83 -1.83; Si -2.54 2.05 1.06; Si 0.06 -1.09 3.31; Si 2.68 1.91 -1.38"}, "highest_top": {"distance_from_the_lowest_site_Å": 5.6, "film's_bonds_changed_since_then": "none", "neighbours_Å": "O 2.40, O 2.51, O 2.54, O 2.58, O 2.61, O 2.63, H 2.76, H 2.79, O 2.96", "guest's_Bader_charge_e": 1.67, "cell's_moment_μB": 0, "film's_strain_energy_eV": 1.75, "atoms_within_3.6_Å_of_the_guest_xyz": "O -0.14 -0.64 -2.31; O -1.00 2.17 0.76; O 1.90 -0.92 1.41; O -1.65 1.21 -1.56; O 1.55 -1.90 -0.87; O 0.32 0.78 2.49; H -2.45 -1.25 -0.17; H -1.78 -1.56 1.49; O 2.29 1.58 1.02; Si 1.91 0.52 2.20; C -2.65 -1.22 0.91; Si 0.54 -2.14 -2.14; Si -0.96 1.82 2.40; Si -2.22 2.24 -0.40; Si 2.76 -1.62 0.18; Si -1.41 0.24 -2.90; O -0.59 -3.13 -1.61"}, "hops": [{"top_eV": 0.65, "neighbours_at_the_top_Å": "O 2.52, H 2.69, O 2.73, O 2.81, O 2.88, O 2.92, O 2.98, O 3.10", "next_site_eV": 0.1, "neighbours_there_Å": "O 2.51, O 2.65, O 2.68, O 2.68, H 2.68, O 2.80, O 2.99", "guest_moves_Å": 3.2, "film's_largest_move_Å": 1.7}, {"top_eV": 1.34, "neighbours_at_the_top_Å": "O 2.40, O 2.51, O 2.54, O 2.58, O 2.61, O 2.63, H 2.76, H 2.79, O 2.96", "next_site_eV": 0.35, "neighbours_there_Å": "O 2.50, O 2.56, O 2.72, O 2.80, H 2.86, O 2.92", "guest_moves_Å": 5.7, "film's_largest_move_Å": 1.0, "lesser_sites_passed": 1}, {"top_eV": 0.64, "neighbours_at_the_top_Å": "O 2.58, O 2.62, H 2.75, H 2.82, O 2.88, O 2.97, O 3.12, O 3.18", "next_site_eV": 0.21, "neighbours_there_Å": "O 2.58, O 2.66, O 2.67, O 2.77, O 2.90, O 2.93, O 2.96, O 3.08", "guest_moves_Å": 3.4, "film's_largest_move_Å": 0.5}, {"top_eV": 0.54, "neighbours_at_the_top_Å": "O 2.47, O 2.55, O 2.63, H 2.70, H 2.71, O 3.04, O 3.14, O 3.21", "next_site_eV": 0.41, "neighbours_there_Å": "O 2.57, O 2.58, O 2.59, H 2.60, H 2.69, H 2.69, O 2.80, O 2.90, O 2.97", "guest_moves_Å": 2.8, "film's_largest_move_Å": 0.8}], "film's_bonds_changed_at_the_end": "none", "lasting_change_in_the_film_eV": 0.0}}}, "run_times": ["further relaxations at one charge, in r²SCAN at the searches' cutoff, in our DFT code, 3 runs (126 atoms): 1,072 to 1,784 s each on 8 vCPUs (Intel Xeon).", "a stretch of the search for hops, in r²SCAN at the searches' cutoff, in our DFT code, 6 runs (126 atoms): 917 to 7,748 s each on 16 vCPUs (AMD EPYC, Intel Xeon).", "single points in r²SCAN, with the search for lower states, in our DFT code, 9 runs (125 to 126 atoms): 88 to 744 s each on 8 vCPUs (AMD EPYC, AMD EPYC 9755, Intel Xeon).", "single points in r²SCAN, then r²SCAN+rVV10, then PBEsol, with the search for lower states, in our DFT code, 7 runs (126 atoms): 85 to 284 s each on 8 vCPUs (AMD EPYC, Intel Xeon).", "single points in HSE06, then DD-PBE0, with the search for lower states, in our DFT code, 7 runs (126 atoms): 16 to 28 s each on one H100.", "relaxations of the film with the guest taken out, in r²SCAN at the searches' cutoff, in our DFT code, 3 runs (125 atoms): 168 to 870 s each on 4 vCPUs (AMD EPYC 9755, Intel Xeon)."]}